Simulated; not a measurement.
{"formula": "Ba2Cu2O3", "space_group": "C2/m", "property": "band gap under pressure", "method": {"name": "r²SCAN, from cells of slightly less and more volume with the shape and atoms relaxed, at 0 K", "program": "dft", "known_error": "In our tests of r²SCAN on nine mostly stiff crystals without moments, the gap's dE/d ln V was on average 1.0 eV from the measured one and its dE/dP 7 meV per GPa, though a soft crystal's error per GPa can be many times that."}, "notes": ["The remaining notes are on the crystal's structure and ground state.", "r²SCAN binds monovalent Cu in oxides too weakly against divalent Cu and the metal, by about 0.1 eV for each Cu atom in our test against measurement. So it makes Cu₂O unstable against CuO and Cu, though the real one is stable.", "r²SCAN puts Cu's and Ag's filled d levels too high, so such a compound's gap is typically 0.8 to 1.5 eV too narrow, and can close."], "caution": "Some of these results are doubtful; see the notes after them.", "values": {"gap_slope_with_pressure_meV_per_GPa": null, "gap_slope_with_log_volume_eV": null, "least_direct_gap_slope_with_log_volume_eV": -3.04, "hydrostatic_bulk_modulus_GPa": 48.6}, "structure": {"cell": {"a": 13.34, "b": 4.073, "c": 5.584, "beta": 103.07}, "sites": [["Ba", "4i", 0.3659, 0, 0.7061], ["Cu", "4i", 0.0839, 0, 0.7866], ["O", "2a", 0, 0, 0], ["O", "4i", 0.17, 0, 0.59]], "relaxed_in": "r²SCAN", "starting_structure": "a calculated one from the Alexandria database"}, "ground_state": {"method": "r²SCAN", "program": "dft", "energy_above_hull_meV_per_atom": 41, "band_gap_eV": 2.17, "magnetic_order": "none"}, "notes_on_the_results": {"notes": ["With 2% less and more volume (steps of 0.02 in ln V), and the shape and atoms relaxed, the pressure changes by +1.01 and −0.93 GPa, which is a bulk modulus of 48.6 GPa. Each 1% of volume changes a by 0.07%, b by 0.42% and c by 0.43%, and the angles too.", "The r²SCAN gap changes by +43 meV when squeezed and by −54 meV when stretched. Those make no single slope, as the top of the valence bands moves to another k-point when stretched. The squeezed side alone gives a dE/d ln V of −2.17 eV and the stretched side −2.72, and neither counts as a result.", "The least direct gap changes by +60 meV when squeezed and by −62 meV when stretched, so its dE/d ln V is −3.04 eV and its dE/dP is 62.6 meV per GPa."]}, "run_times": {"this_property": ["r²SCAN relaxation in a fixed cell, 9 runs (7 atoms, 280 k-points): from 7 s (1 step) to 18 s (5 steps) on 16 vCPUs (AMD EPYC), summing to 1.8 min.", "r²SCAN single point with band energies, 3 runs (7 atoms, 72 k-points): from 11 s (bands at 63 k-points) to 12 s (bands at 75 k-points) on 4 vCPUs (AMD EPYC), summing to 35 s.", "Together these used 31 vCPU-minutes."]}}